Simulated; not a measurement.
{"formula": "C40H24F4N2O8Ru2", "space_group": "P-1", "property": "Bader charges", "method": {"name": "r²SCAN+rVV10, with Bader's analysis of the density", "program": "our DFT code", "known_error": "In our tests on over 100 crystals, our DFT code's and VASP's mean charges of an element differed by 0.01 e in the median, and by about 0.3 e at most, in perchlorates, where our DFT code's match a calculation with all the electrons."}, "notes": ["Sites are numbered by element in the order of the structure's list, and are given only where an element's atoms differ by 0.05 e or more.", "A Bader charge is not an oxidation state: in a salt it's usually smaller, and in an alloy it also counts how the atoms share the space.", "Our own script averages the atoms' charges, and gives any maximum of the density on a bond between two like atoms of a non-metal or metalloid to those atoms.", "Electrons between the atoms, as in an electride, count as an atom's unless the density has a maximum there.", "The remaining notes are on the crystal's structure and ground state.", "Without a U, r²SCAN+rVV10 can turn an insulating salt or complex with moments into a metal.", "r²SCAN+rVV10 can give a metal moments that are too large, or that the real one lacks, and can choose the wrong order."], "caution": "The crystal's structure or ground state is in some doubt; see the notes after the results.", "values": {"mean_charges_e": {"N": -1.27, "H": 0.08, "Ru": 1.27, "C": 0.26, "O": -1.19, "F": -0.69}, "charges_of_unlike_sites_e": {"H1": 0.09, "H2": 0.04, "H3": 0.08, "H4": 0.1, "H5": 0.08, "H6": 0.09, "H7": 0.11, "H8": 0.11, "H9": 0.06, "H10": 0.08, "H11": 0.1, "H12": 0.09, "C1": 0.01, "C2": 0.53, "C3": -0.02, "C4": 0.48, "C5": -0.04, "C6": -0.02, "C7": 0.52, "C8": -0.04, "C9": 0.01, "C10": -0.01, "C11": -0.02, "C12": -0.02, "C13": 0.02, "C14": 1.63, "C15": -0.02, "C16": -0.02, "C17": 0.01, "C18": 0.48, "C19": -0.01, "C20": 1.64}, "mean_basin_volumes_Å3": {"N": 13.3, "H": 6.5, "Ru": 13.0, "C": 10.3, "O": 14.8, "F": 16.0}}, "structure": {"cell": {"a": 9.792, "b": 10.878, "c": 11.201, "alpha": 66.09, "beta": 66.02, "gamma": 65.06}, "sites": [["N", "2i", 0.1503, 0.4681, 0.0149], ["H", "2i", 0.0134, 0.8497, 0.1312], ["H", "2i", 0.1032, 0.4509, 0.5723], ["H", "2i", 0.1468, 0.9167, 0.8153], ["H", "2i", 0.1374, 0.4818, 0.2468], ["H", "2i", 0.253, 0.0704, 0.6677], ["H", "2i", 0.2632, 0.2247, 0.4299], ["H", "2i", 0.2726, 0.1516, 0.1397], ["H", "2i", 0.295, 0.7458, 0.6155], ["H", "2i", 0.3649, 0.3812, 0.6046], ["H", "2i", 0.3024, 0.906, 0.3781], ["H", "2i", 0.3853, 0.3831, 0.8151], ["H", "2i", 0.4327, 0.9218, 0.0827], ["Ru", "2i", 0.3882, 0.482, 0.0097], ["C", "2i", -0.0203, 0.0428, 0.1653], ["C", "2i", 0.0159, 0.5087, 0.1111], ["C", "2i", 0.0233, 0.512, 0.2335], ["C", "2i", 0.0564, 0.1228, 0.1682], ["C", "2i", 0.1108, 0.451, 0.6662], ["C", "2i", 0.0689, 0.9158, 0.1341], ["C", "2i", 0.1358, 0.4567, 0.9049], ["C", "2i", 0.2596, 0.4119, 0.6841], ["C", "2i", 0.2182, 0.0841, 0.1378], ["C", "2i", 0.2324, 0.8723, 0.1043], ["C", "2i", 0.2717, 0.4133, 0.8009], ["C", "2i", 0.306, 0.9571, 0.1058], ["C", "2i", 0.3513, 0.1104, 0.6043], ["C", "2i", 0.3278, 0.7378, 0.0693], ["C", "2i", 0.3572, 0.1966, 0.4727], ["C", "2i", 0.3926, 0.7875, 0.5531], ["C", "2i", 0.3961, 0.8757, 0.4219], ["C", "2i", 0.4754, 0.075, 0.6539], ["C", "2i", 0.4848, 0.2483, 0.3934], ["C", "2i", 0.4893, 0.3399, 0.2531], ["O", "2i", 0.2578, 0.6652, 0.065], ["O", "2i", 0.3809, 0.3604, 0.2058], ["O", "2i", 0.3998, 0.6061, 0.8134], ["O", "2i", 0.476, 0.7009, 0.0452], ["F", "2i", 0.0315, 0.7567, 0.7968], ["F", "2i", 0.4702, -0.0112, 0.7811]], "relaxed_in": "r²SCAN+rVV10", "starting_structure": "a measured one from the Crystallography Open Database"}, "ground_state": {"method": "r²SCAN+rVV10", "program": "our DFT code", "energy_above_hull_meV_per_atom": 269, "magnetic_order": "ferromagnetic", "kind_of_order_is_decided_in_this_method": false}, "notes_on_the_results": {"notes": ["The basins leave out 15% of the cell, where the density is under 0.001 electrons per bohr³.", "The remaining notes are on the crystal's structure and ground state.", "The crystal's relaxation moved far from the starting structure.", "Its volume ends 5% smaller than in the measured structure from which it began. The calculation leaves out thermal and zero-point expansion.", "The magnetic order is undecided, since the lowest states are too close to rank with confidence.", "The ground state's Fermi level lies less than 0.1 eV above a gap of about 0.6 eV, with 1 electron between them for every 80 atoms, and about 1.0 eV below a gap of about 0.4 eV, with 4 holes between them for every 80 atoms.", "The ground state leaves out spin–orbit coupling, which is strong on Ru, and can change or remove the moments, and with them the order and any gap."]}, "run_times": {"this_property": ["Our DFT code, r²SCAN+rVV10 single point with Bader charges (80 atoms, 144 k-points, spin-polarised): 9.8 min on 16 vCPUs (AMD EPYC)."]}}